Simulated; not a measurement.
{"formula": "Pd2ZrSe3", "space_group": "P2_1/m", "property": "band gap", "method": {"name": "HSE06, without phonons or spin–orbit coupling", "program": "dft", "known_error": "In our tests HSE06 closed several narrow gaps, of up to 0.3 eV, and an optical one of 0.75 eV. A zero can also be false where the real crystal has a lower symmetry."}, "notes": ["The calculation keeps the crystal's symmetry, so it could miss a gap that needs orbitals or charges to order, or atoms to pair."], "values": {"band_gap_eV": 0.0}, "structure": {"cell": {"a": 6.89, "b": 3.859, "c": 9.899, "beta": 96}, "sites": [["Pd", "2e", 0.0796, 0.25, 0.4179], ["Pd", "2e", 0.5856, 0.25, 0.085], ["Zr", "2e", 0.2124, 0.25, 0.7073], ["Se", "2e", 0.5754, 0.25, 0.8203], ["Se", "2e", 0.7094, 0.25, 0.4867], ["Se", "2e", 0.9616, 0.25, 0.1621]], "relaxed_in": "r²SCAN+rVV10", "starting_structure": "a calculated one from the Alexandria database"}, "ground_state": {"method": "r²SCAN+rVV10", "program": "dft", "energy_above_hull_meV_per_atom": 149, "band_gap_eV": 0.0, "magnetic_order": "none"}, "run_times": {"this_property": ["HSE06 single point with band energies (12 atoms, 72 k-points, bands at 12 k-points): 33 s on 16 vCPUs (AMD EPYC).", "HSE06 single point (12 atoms, 72 k-points): 23 s on 16 vCPUs (AMD EPYC).", "Together these used 15 vCPU-minutes."]}}